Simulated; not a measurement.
{"formula": "Na3Mg(CO3)2Cl", "space_group": "Fd-3", "property": "effective masses", "method": {"name": "r²SCAN without spin–orbit coupling or phonons, as the bare bands' conductivity masses, averaged over each edge's carriers at 300 K", "program": "The DFT code and BoltzTraP2 26.3.1", "known_error": "We have no test on bands as narrow as its holes', whose masses depend strongly on the functional, and whose real carriers often hop as small polarons, while in our tests the electrons' masses of 12 semiconductors were 8% off HSE06's."}, "notes": ["The distance to the next band is the least at one k-point, among the states within 0.1 eV of the edge.", "The remaining notes are on the crystal's structure and ground state.", "The gap in r²SCAN is typically 20 to 30% too narrow, by our tests."], "values": {"electron_mass_mₑ": 0.6, "electron_density_of_states_mass_mₑ": 0.59, "effective_density_of_conduction_states_at_300_K_per_cm3": 1.1e+19, "conduction_bottom_at": "Γ", "distance_to_the_next_conduction_band_eV": 0.84, "hole_mass_mₑ": 16, "hole_density_of_states_mass_mₑ": 24, "effective_density_of_valence_states_at_300_K_per_cm3": 2.9e+21, "valence_top_at": "Γ", "distance_to_the_next_valence_band_eV": 0.0}, "structure": {"origin_choice": 2, "cell": {"a": 14}, "sites": [["Na", "48f", 0.3981, 0.125, 0.125], ["Mg", "16c", 0, 0, 0], ["C", "32e", 0.2169, 0.2169, 0.2169], ["O", "96g", 0.014, 0.1046, 0.2711], ["Cl", "16d", 0.5, 0.5, 0.5]], "relaxed_in": "r²SCAN", "starting_structure": "a measured one from the Crystallography Open Database"}, "ground_state": {"method": "r²SCAN", "program": "dft", "energy_above_hull_meV_per_atom": 0, "magnetic_order": "none"}, "notes_on_the_results": {"notes": ["Three bands meet at the valence top, to within 5 meV."]}, "run_times": {"this_property": ["r²SCAN single point with band energies, 5 runs (52 atoms, 16 k-points): from 11 s (bands at 11 k-points) to 90 s (bands at 320 k-points) on 16 vCPUs (AMD EPYC), summing to 4.0 min.", "r²SCAN single point with band energies (52 atoms, 16 k-points, bands at 1 k-point): 11 s on 4 vCPUs (AMD EPYC).", "BoltzTraP2, band interpolation and Boltzmann transport (52 atoms, 9 bands, 99 irreducible k-points): 5 s on 4 vCPUs (AMD EPYC).", "Together these used 64 vCPU-minutes."]}}